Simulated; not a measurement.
{"formula": "CdBeS2", "space_group": "Pna2_1", "property": "point defect", "of": {"defect": "F on S's site", "site": ["S", "4a", 0.0502, 0.596, 0.6592]}, "method": {"name": "HSE06 supercell at one k-point, with the atoms held where r²SCAN left them after a search in PBEsol, and corrected for its size", "program": "VASP 6.6.1, with our DFT code for the band gap and the permittivities, and pydefect 0.10.1 for the correction"}, "notes": ["Charges from +1 to −1 were calculated, in a supercell of 64 atoms whose images lie 11.8 Å apart. There, at one mean-value k-point, away from Γ, VASP relaxed twelve defect structures with PBEsol, and then, with r²SCAN, the best at each charge that the defect held. A relaxation stops, often at its first step in the second functional, once it is predicted to gain under 4 meV more in the first or 8 meV in the second, and that gain is counted. One that runs out of steps may have up to 50 meV left. The size correction (after Kumagai and Oba) uses a static permittivity of 8.5 to 9.1 by axis. Of two sites it is on the one that is lowest at a charge of +1, by 0.00 eV in PBEsol. Its other charges were started only there, and on another site its levels may differ.", "Only the nearest neighbours are listed, so longer bonds may be left out.", "The remaining notes are on the crystal's structure and ground state.", "The gap in r²SCAN is typically 20 to 30% too narrow, by our tests."], "caution": "Some of these results are doubtful; see the notes after them.", "values": {"host_band_gap_eV": 3.6, "stable_charges": [1, -1], "further_charges_may_be_stable": true, "transition_levels": [{"charges": "+1/-1", "above_valence_band_eV": 2.4, "below_conduction_band_eV": 1.19}]}, "structure": {"cell": {"a": 6.443, "b": 7.657, "c": 6.196}, "sites": [["Cd", "4a", 0.0892, 0.1223, 0], ["Be", "4a", 0.0707, 0.6257, 0.0008], ["S", "4a", 0.0502, 0.596, 0.6592], ["S", "4a", 0.1111, 0.1543, 0.5927]], "relaxed_in": "r²SCAN", "starting_structure": "a calculated one from the Alexandria database"}, "ground_state": {"method": "r²SCAN", "program": "our DFT code", "energy_above_hull_meV_per_atom": 31, "magnetic_order": "none"}, "notes_on_the_results": {"notes": ["VASP then ran HSE06 on three of the defect's structures and on the perfect cell, with the atoms held. Those are the states that were stable in r²SCAN or might become so, and the hybrid hasn't tested any other charge. The valence-band top is the perfect cell's highest level, moved by r²SCAN's step from its k-point to the true top, and the gap of 3.6 eV is HSE06's by our DFT code.", "As the Fermi level rises through the gap, the defect's charge goes from +1 to −1. (+1/−1) lies 2.40 eV above the valence-band top and 1.19 eV below the conduction-band bottom. It takes more than one electron at once, but there the charge 0 lies 0.09 eV higher, so near that a negative U isn't shown.", "Counting from the valence-band top, the study from r²SCAN's energies, in the same gap, has (+1/−1) at 2.32 eV.", "At a charge of +1, it has 2 Be at 1.67 Å, where S had 2 Be at 2.12 Å and 2 Cd at 2.53 Å (of which 2 Cd are now 3.26 to 3.51 Å away), and lies 0.6 Å off the site. At a charge of −1, it has 2 Be at 1.64 Å, where S had 2 Be at 2.12 Å and 2 Cd at 2.53 Å (of which 2 Cd are now 2.90 to 2.97 Å away), and lies 1.0 Å off the site.", "HSE06 often makes so wide a gap too narrow, by a few tenths of an eV or, in the widest, by over 2 eV, so levels may lie further from one edge or both than is given, and one just inside the true gap may be missed."], "on_the_method": {"known_error": "Twenty donors' levels were 0.13 eV from measured ones on average, but the eight deeper than 0.1 eV were 0.3 off and the worst 1.2."}}, "run_times": {"this_property": ["Our DFT code, r²SCAN single point (16 atoms, 36 k-points): 12 s on 4 vCPUs (AMD EPYC).", "Our DFT code, HSE06 single point (16 atoms, 3×3×3 k-mesh): 41 s on 16 vCPUs (AMD EPYC).", "Our DFT code, r²SCAN single point with band energies (16 atoms, 64 k-points, bands at 4 k-points): 17 s on 4 vCPUs (AMD EPYC).", "Our DFT code, r²SCAN DFPT Γ-point phonons, permittivity and Born charges with their ground state (16 atoms, 36 k-points, further k-points of its own for the field's response): 2.8 min on 4 vCPUs (Intel Xeon 6975P-C).", "pydefect, finite-size charge corrections, 13 runs: 2 s each on 4 vCPUs, summing to 26 s.", "Its runs, timed or not, include those on the perfect crystal, and the semilocal search for the defect's structures."]}}